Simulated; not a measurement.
{"formula": "BaSe", "space_group": "Pm-3m", "property": "dielectric response", "method": {"name": "r²SCAN perturbation theory for the field, and r²SCAN+rVV10 finite displacements for the vibrations, at 0 K", "program": "dft", "known_error": "In our tests against measurements, in r²SCAN, electronic permittivities of main-group and closed-shell compounds were typically 4% too high (65 crystals), and static ones from 20 to 40 were 16% off (20, mostly measured at room temperature)."}, "notes": ["The indices and the reflectance, at normal incidence, hold well below the gap and above the vibrations, and the polarisability is by Clausius and Mossotti's relation.", "The listed frequencies are harmonic, at Γ and transverse, with each degenerate set given once. Stability away from Γ wasn't calculated.", "The remaining notes are on the crystal's structure and ground state.", "A real form can lie above another if it is made at high pressure or temperature. DFT can also misrank two forms, as r²SCAN puts rutile above anatase, and hcp Co above bcc.", "The gap in r²SCAN+rVV10 is typically 20 to 30% too narrow, by our tests."], "values": {"static_permittivity": 23.8, "electronic_permittivity": 6.16, "ionic_permittivity": 17.6, "refractive_index": 2.48, "principal_refractive_indices": [2.482, 2.482, 2.482], "birefringence": 0.0, "reflectance_below_the_gap": 0.181, "electronic_polarisability_Å3_per_formula_unit": 9.32, "static_permittivity_tensor": [[23.8, 0, 0], [0, 23.8, 0], [0, 0, 23.8]], "electronic_permittivity_tensor": [[6.16, 0, 0], [0, 6.16, 0], [0, 0, 6.16]], "born_charges_e": [{"site": "Ba", "mean": 2.9}, {"site": "Se", "mean": -2.9}], "infrared_active_frequencies_cm-1": [87], "permittivity_that_each_adds": [17.6], "other_optical_frequencies_cm-1": [], "highest_polar_longitudinal_frequency_cm-1": 171}, "measured": ["Measured on BaSe (rock-salt, Fm-3m): electronic permittivity 4.97.", "Measured on BaSe (rock-salt, Fm-3m): electronic permittivity 4.9.", "Measured on BaSe (Fm-3m): highest zone-centre phonon 100 cm⁻¹ (infrared reflection TO mode).", "Measured on BaSe (B1, Fm-3m): refractive index 2.268 (at 589 nm).", "Measured on BaSe (Fm-3m): static permittivity 10.7.", "Measured on BaSe (Fm-3m): zone-centre LO phonon 156 cm⁻¹."], "structure": {"cell": {"a": 3.953}, "sites": [["Ba", "1a", 0, 0, 0], ["Se", "1b", 0.5, 0.5, 0.5]], "relaxed_in": "r²SCAN+rVV10", "starting_structure": "a calculated one from the Materials Project"}, "ground_state": {"method": "r²SCAN+rVV10", "program": "dft", "energy_above_hull_meV_per_atom": 154, "magnetic_order": "none"}, "notes_on_the_results": {"notes": ["The ions' part of the static permittivity comes from the vibration at 87 cm⁻¹, whose kinetic energy is 63% Se and 37% Ba.", "The structure's symmetry forbids piezoelectricity.", "The remaining notes are on the crystal's structure and ground state.", "The crystal lies 154 meV per atom above another structure of this formula, a measured one (COD 9008601) in space group Fm-3m."]}, "run_times": {"this_property": ["r²SCAN+rVV10 finite-difference Γ-point phonons with their ground state (2 atoms, 256 k-points): 12 s on 4 vCPUs (AMD EPYC).", "r²SCAN DFPT permittivity and Born charges with their ground state (2 atoms, 256 k-points, further k-points of its own for the field's response): 13 s on 4 vCPUs (AMD EPYC).", "Together these used 1.7 vCPU-minutes."]}}